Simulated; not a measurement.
{"material": "amorphous SiO₂/largely crystalline HfO₂ with an oxide layer of 75% Ti and 25% Nb", "family": "dipole layers between amorphous silica and largely crystalline hafnia", "design": {"dopant": "Ti", "codopant": "Nb", "share": 25}, "added_cations_1e14_per_cm2": {"Nb": 1.81, "Ti": 5.44}, "method": "Learned potentials made this structure. NEP89 quenched the two films, and PET-MAD relaxed them, and then, with every mass set to 25 u, melted the middle of the stack at 5000 K, held it at 3200 K for 4.5 ps, cooled it to 1400 K in 9 ps and then to 100 K, and relaxed it. r²SCAN at 500 eV (PAW, Γ point, dipole correction) then relaxed it for up to 12 steps, towards 0.12 eV/Å. Atoms tagged 0 stayed where the potentials put them, and those tagged 2 moved as one body. The undoped stacks' and crystalline oxides' values were calculated beforehand in the DFT code, with the same PAW files. A threshold shift is the vacuum step of a blank, which is the same stack with a layer of HfO₂, less this stack's.", "check_against_measurements": "This method missed its check: for six elements, differences between mean shifts were 0.32 V off, where 0.25 was allowed and predicting no change gives 0.44. That supports a large change's direction, and not its size. The other quantities are unchecked. No measured shift was compared for Nb. Measured with Ti alone, in other stacks: about +0.25 V for 1 nm of its oxide (Maeng et al., Applied Physics Letters 96, 082905, 2010).", "limits": "There is no silicon channel, gate metal or fixed charge, and the layer was put at the interface by hand. The potentials have no explicit long-range electrostatics. PET-MAD's energies favour large dipoles more than r²SCAN's do, so it probably exaggerates differences between layers. The slab's free faces can set its gap. The melt's height is fixed by an assumed volume for each oxide, which the added thickness mostly repeats.", "note": "This is one small glass. Its step scatters from glass to glass by 0.6 to 1.2 V, depending on the layer, so only the mean of many is a prediction. A state's shares are as the DFT code divides it among the atoms, and another division would give other shares.", "zero_of_the_shifts": "The blank only adds HfO₂ to HfO₂, which should shift nothing, yet its vacuum step lies 0.26 ± 0.05 V from that of the stack with no layer, for an unknown cause. So the zero of these shifts is unsure by about that much, and those from the blank were mostly more negative than the measured ones. This layer's mean shift is negative from the blank and positive from the stack with no layer, so the calculation doesn't show which way it moves a threshold.", "threshold_shift_of_all_cells_V": {"mean": -0.107, "standard_error": 0.066, "cells": 125, "mean_from_the_stack_with_no_layer": 0.155}, "r2SCAN": {"vacuum_step_hafnia_less_silica_eV": -1.633, "slab_gap_eV": 3.118, "highest_filled_state_shares": {"Si": 0.0, "O": 0.96, "Hf": 0.04, "Ti": 0.0, "Nb": 0.0}, "lowest_empty_state_shares": {"Si": 0.01, "O": 0.25, "Hf": 0.01, "Ti": 0.42, "Nb": 0.3}, "threshold_shift_V": -0.389, "largest_force_left_eV_per_angstrom": 0.087, "dopants": {"Nb": {"effective_coordination_number": 4.93, "oxygen_bond_angstrom": 1.936, "share_of_its_oxygens_on_Si": 0.4, "share_of_its_oxygens_on_Hf": 0.4}, "Ti": {"effective_coordination_number": 4.25, "oxygen_bond_angstrom": 1.863, "share_of_its_oxygens_on_Si": 0.4, "share_of_its_oxygens_on_Hf": 0.56}}, "Si_O_Si_bridges": 41, "oxygens_on_one_Si": 15, "O_O_bonds": 0}, "structure_from_the_learned_potentials": {"cell_angstrom": [10.5, 10.5, 29.0], "elements": "Si O Si O Si O Si Si O O O Si O Si O O O Si O O O O Si O Si O O O O Si O O O O O O Si Si Si Si Si O O O O O Si O O O O O O O O O Si O O O Si Si O O O Si O Si O O Si Si O O Hf Hf O O Hf O Hf O O O O Hf Hf O Hf O Hf O O Hf O O O O O Hf O Hf O O O O Hf O O O O Hf O O Hf O O Hf Hf O O Hf O Hf Hf O Hf O O O Hf O O O Hf O O O O O O Hf Hf O Ti O O O Ti O Nb O O O O Ti Ti O Ti O O O O Ti O O O O Nb", "tags": "0101000011111101111111011001100100101110100001111000001000010100110100101212211221211221122211122111212111112212111122111222121212212212221212221111111111111111111111111", "positions_angstrom": [[3.743, 9.258, 7.197], [3.282, 1.455, 10.641], [0.996, 9.025, 6.355], [1.355, 7.39, 10.12], [5.669, 6.847, 7.363], [3.729, 0.395, 7.41], [1.188, 6.043, 6.036], [9.689, 3.949, 5.804], [10.377, 10.105, 10.238], [3.201, 7.575, 12.207], [5.881, 1.862, 10.653], [7.313, 1.848, 9.957], [2.129, 5.326, 11.576], [9.375, 3.776, 10.793], [6.398, 7.084, 8.788], [3.713, 7.494, 17.307], [3.74, 2.999, 15.496], [2.345, 3.017, 14.696], [0.0, 4.447, 9.847], [8.034, 3.276, 10.005], [2.649, 3.286, 13.123], [1.089, 0.671, 12.262], [3.985, 4.706, 6.157], [7.145, 6.68, 13.137], [2.538, 0.359, 11.581], [5.349, 4.508, 5.231], [6.988, 3.467, 7.065], [8.311, 0.641, 10.452], [1.529, 9.189, 14.391], [10.188, 5.199, 8.47], [9.614, 4.097, 7.432], [9.003, 8.627, 13.057], [8.946, 6.193, 8.754], [3.477, 3.138, 6.395], [4.43, 5.279, 12.986], [4.702, 2.614, 8.477], [5.913, 9.759, 13.7], [9.251, 10.426, 9.132], [4.451, 2.436, 10.115], [4.295, 1.884, 7.093], [3.337, 4.415, 12.14], [2.595, 9.152, 6.047], [4.532, 5.652, 7.407], [8.241, 4.316, 5.099], [0.747, 9.041, 7.966], [10.034, 2.47, 11.438], [1.786, 6.917, 11.637], [8.477, 9.012, 8.657], [7.992, 7.576, 10.794], [8.18, 1.117, 6.061], [0.695, 7.567, 5.688], [9.844, 1.242, 8.07], [0.072, 10.287, 5.867], [0.232, 5.026, 5.218], [3.325, 0.092, 12.999], [2.716, 5.594, 5.632], [6.854, 4.629, 5.913], [5.634, 1.477, 6.28], [7.288, 1.22, 8.471], [5.768, 0.906, 13.468], [9.772, 1.103, 6.419], [7.73, 8.027, 12.31], [5.046, 8.304, 6.86], [3.22, 8.6, 8.59], [4.125, 3.826, 10.847], [7.981, 7.475, 9.187], [6.85, 6.189, 6.423], [1.765, 8.758, 9.333], [0.929, 5.877, 7.647], [10.278, 2.436, 5.62], [2.498, 10.448, 14.433], [7.044, 1.832, 6.975], [4.474, 1.359, 20.248], [3.104, 3.094, 21.888], [3.714, 3.147, 19.589], [1.855, 6.586, 23.475], [5.958, 4.841, 23.899], [5.49, 5.48, 16.073], [2.258, 5.986, 16.681], [0.709, 4.837, 23.901], [1.856, 3.088, 23.475], [8.634, 3.404, 18.063], [8.353, 3.088, 21.889], [6.331, 2.655, 15.929], [8.851, 4.832, 11.883], [9.767, 8.336, 22.371], [7.105, 3.089, 23.475], [7.0, 8.838, 19.972], [3.938, 6.645, 19.299], [0.711, 8.337, 23.895], [4.518, 8.34, 22.37], [5.632, 10.09, 22.085], [9.805, 5.631, 14.174], [7.059, 6.531, 16.828], [9.728, 1.3, 20.131], [0.711, 1.339, 23.898], [8.352, 6.592, 21.888], [7.075, 0.73, 19.147], [1.674, 1.446, 14.828], [5.352, 10.144, 19.7], [3.152, 4.842, 23.847], [10.492, 6.362, 19.133], [0.381, 6.585, 22.085], [6.008, 6.401, 18.774], [0.466, 6.739, 16.193], [4.658, 10.106, 17.917], [7.201, 2.183, 17.72], [4.428, 8.348, 20.205], [0.383, 3.089, 22.084], [3.102, 10.088, 21.887], [8.72, 1.028, 13.342], [9.768, 4.837, 22.372], [4.302, 4.916, 20.288], [5.384, 3.022, 18.244], [8.721, 10.076, 19.719], [0.412, 4.796, 17.832], [8.402, 1.342, 23.846], [1.854, 10.087, 23.472], [10.436, 7.952, 14.411], [8.886, 9.504, 17.889], [3.498, 4.681, 17.775], [9.768, 1.339, 22.371], [5.96, 1.339, 23.9], [7.104, 6.589, 23.474], [10.411, 2.972, 19.118], [3.153, 8.339, 23.845], [7.493, 6.988, 19.996], [3.152, 1.34, 23.84], [0.169, 1.722, 17.427], [8.399, 4.84, 23.843], [4.518, 4.84, 22.372], [9.988, 4.826, 20.23], [8.403, 8.339, 23.847], [8.352, 10.09, 21.889], [9.977, 4.669, 16.012], [5.632, 3.089, 22.086], [3.103, 6.589, 21.888], [5.961, 8.342, 23.898], [8.546, 6.477, 18.348], [0.379, 10.088, 22.085], [9.884, 9.869, 15.421], [4.52, 1.339, 22.369], [7.106, 10.089, 23.476], [5.632, 6.591, 22.084], [8.257, 9.376, 16.188], [7.009, 10.04, 14.874], [9.557, 8.091, 20.175], [4.974, 8.57, 14.361], [4.545, 8.963, 16.533], [6.348, 8.417, 16.779], [8.103, 5.113, 13.599], [0.681, 7.238, 12.719], [3.552, 10.258, 15.632], [2.962, 6.599, 14.913], [2.321, 9.664, 10.564], [9.864, 0.729, 11.828], [4.877, 3.87, 16.578], [1.852, 2.84, 19.308], [10.176, 1.276, 15.83], [1.519, 4.216, 15.46], [7.984, 5.043, 15.706], [7.244, 3.406, 13.551], [6.487, 9.092, 12.34], [4.098, 6.97, 13.628], [8.223, 1.093, 16.249], [1.926, 6.702, 18.87], [9.702, 2.891, 15.125], [8.506, 7.65, 15.682], [7.272, 1.664, 14.385]]}, "structure_after_r2SCAN": {"cell_angstrom": [10.5, 10.5, 29.0], "elements": "Si O Si O Si O Si Si O O O Si O Si O O O Si O O O O Si O Si O O O O Si O O O O O O Si Si Si Si Si O O O O O Si O O O O O O O O O Si O O O Si Si O O O Si O Si O O Si Si O O Hf Hf O O Hf O Hf O O O O Hf Hf O Hf O Hf O O Hf O O O O O Hf O Hf O O O O Hf O O O O Hf O O Hf O O Hf Hf O O Hf O Hf Hf O Hf O O O Hf O O O Hf O O O O O O Hf Hf O Ti O O O Ti O Nb O O O O Ti Ti O Ti O O O O Ti O O O O Nb", "tags": "0101000011111101111111011001100100101110100001111000001000010100110100101212211221211221122211122111212111112212111122111222121212212212221212221111111111111111111111111", "positions_angstrom": [[3.743, 9.258, 7.197], [3.353, 1.683, 10.731], [0.996, 9.025, 6.355], [1.54, 7.517, 10.199], [5.669, 6.847, 7.363], [3.729, 0.395, 7.41], [1.188, 6.043, 6.036], [9.689, 3.949, 5.804], [10.7, 9.977, 10.086], [3.721, 7.756, 12.039], [6.007, 1.756, 10.632], [7.47, 1.725, 9.97], [2.572, 5.517, 11.592], [9.612, 3.635, 10.784], [6.398, 7.084, 8.788], [4.322, 7.789, 17.169], [4.34, 3.218, 15.445], [2.957, 3.23, 14.636], [0.116, 4.418, 9.792], [8.202, 3.148, 10.12], [3.226, 3.477, 13.068], [1.284, 0.552, 12.35], [3.985, 4.706, 6.157], [7.689, 6.984, 13.162], [2.752, 0.455, 11.608], [5.349, 4.508, 5.231], [6.988, 3.467, 7.065], [8.555, 0.522, 10.381], [2.104, 9.419, 14.71], [10.188, 5.199, 8.47], [9.614, 4.097, 7.432], [9.505, 9.0, 12.737], [8.946, 6.193, 8.754], [3.477, 3.138, 6.395], [4.998, 5.48, 12.795], [4.702, 2.614, 8.477], [6.323, 10.026, 13.666], [9.477, 10.32, 9.054], [4.622, 2.475, 10.115], [4.295, 1.884, 7.093], [3.834, 4.61, 12.05], [2.595, 9.152, 6.047], [4.532, 5.652, 7.407], [8.241, 4.316, 5.099], [0.747, 9.041, 7.966], [10.358, 2.313, 11.284], [2.243, 7.112, 11.608], [8.566, 8.994, 8.577], [8.132, 7.681, 10.738], [8.18, 1.117, 6.061], [0.695, 7.567, 5.688], [9.844, 1.242, 8.07], [0.072, 10.287, 5.867], [0.232, 5.026, 5.218], [3.652, 0.233, 12.959], [2.716, 5.594, 5.632], [6.854, 4.629, 5.913], [5.634, 1.477, 6.28], [7.288, 1.22, 8.471], [6.115, 1.158, 13.446], [9.772, 1.103, 6.419], [8.151, 8.294, 12.216], [5.046, 8.304, 6.86], [3.22, 8.6, 8.59], [4.524, 3.949, 10.75], [8.006, 7.493, 9.14], [6.85, 6.189, 6.423], [1.769, 8.936, 9.408], [0.929, 5.877, 7.647], [10.278, 2.436, 5.62], [3.044, 10.682, 14.49], [7.044, 1.832, 6.975], [5.121, 1.519, 20.144], [3.814, 3.276, 21.763], [4.316, 3.299, 19.557], [2.565, 6.767, 23.349], [6.668, 5.022, 23.773], [6.131, 5.698, 15.978], [2.897, 6.302, 16.529], [1.419, 5.018, 23.776], [2.566, 3.27, 23.349], [9.102, 3.556, 18.217], [9.064, 3.269, 21.764], [6.847, 2.88, 15.956], [9.196, 4.749, 11.882], [10.477, 8.518, 22.245], [7.816, 3.27, 23.35], [7.681, 8.995, 19.859], [4.542, 6.8, 19.171], [1.421, 8.518, 23.77], [5.228, 8.522, 22.245], [6.343, 10.271, 21.96], [10.308, 5.879, 13.956], [7.691, 6.744, 16.736], [10.446, 1.457, 20.016], [1.421, 1.52, 23.772], [9.062, 6.773, 21.763], [7.728, 0.905, 19.143], [2.246, 1.692, 14.797], [6.012, 10.3, 19.602], [3.862, 5.023, 23.721], [11.116, 6.568, 19.026], [1.091, 6.766, 21.96], [6.627, 6.585, 18.652], [1.081, 6.974, 15.972], [5.407, 10.378, 17.794], [7.728, 2.363, 17.735], [5.109, 8.501, 20.077], [1.093, 3.27, 21.959], [3.812, 10.269, 21.762], [8.991, 1.272, 13.26], [10.478, 5.018, 22.246], [4.949, 5.094, 20.172], [5.928, 3.262, 18.209], [9.408, 10.253, 19.601], [0.911, 5.05, 17.67], [9.113, 1.523, 23.721], [2.564, 10.268, 23.346], [10.967, 8.286, 14.388], [9.511, 9.775, 17.73], [4.109, 5.036, 17.655], [10.478, 1.52, 22.246], [6.67, 1.52, 23.775], [7.814, 6.771, 23.348], [11.0, 3.176, 18.994], [3.863, 8.52, 23.72], [8.093, 7.141, 19.9], [3.862, 1.522, 23.714], [0.688, 2.024, 17.267], [9.11, 5.021, 23.718], [5.228, 5.021, 22.246], [10.679, 5.022, 20.125], [9.113, 8.521, 23.721], [9.062, 10.272, 21.764], [10.661, 4.958, 15.772], [6.342, 3.27, 21.961], [3.813, 6.77, 21.763], [6.671, 8.523, 23.772], [9.159, 6.727, 18.254], [1.089, 10.269, 21.96], [10.29, 10.19, 15.146], [5.23, 1.52, 22.244], [7.816, 10.27, 23.35], [6.342, 6.772, 21.958], [8.756, 9.658, 16.081], [7.371, 10.322, 14.885], [10.254, 8.31, 20.056], [5.448, 8.782, 14.289], [5.188, 9.229, 16.418], [6.976, 8.608, 16.688], [8.575, 5.34, 13.544], [1.299, 7.574, 12.795], [4.252, 10.611, 15.548], [3.609, 6.764, 14.745], [2.62, 9.797, 10.544], [10.074, 0.599, 11.858], [5.45, 4.13, 16.535], [2.47, 3.092, 19.144], [10.665, 1.573, 15.67], [2.147, 4.458, 15.346], [8.638, 5.257, 15.654], [7.588, 3.687, 13.626], [6.931, 9.38, 12.315], [4.682, 7.176, 13.423], [8.738, 1.375, 16.156], [2.536, 6.943, 18.719], [10.288, 3.154, 14.916], [9.109, 7.935, 15.546], [7.61, 1.943, 14.363]]}, "run_times": ["melt and quench of 2 cells with the learned potential PET-MAD, 64 runs (169 atoms): 2,472 to 5,498 s each on 4 vCPUs (AMD EPYC, Intel Xeon).", "r²SCAN relaxation, 127 runs (169 atoms): 113 to 826 s each on 16 vCPUs (AMD EPYC, Intel Xeon).", "HSE06 single point, 4 runs (169 atoms): 507 to 950 s each on 16 vCPUs (AMD EPYC, Intel Xeon)."]}